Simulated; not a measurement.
{"formula": "Na3RhTi2S6", "space_group": "C2/m", "property": "effective masses", "method": {"name": "r²SCAN without spin–orbit coupling or phonons, as the bare bands' conductivity masses, averaged over each edge's carriers at 300 K", "program": "The DFT code and BoltzTraP2 26.3.1", "known_error": "We have no test on magnets, whose masses depend strongly on the functional."}, "notes": ["A carrier's mass is the harmonic mean over directions.", "The distance to the next band is the least at one k-point, among the states within 0.1 eV of the edge.", "A density-of-states mass is that of one band with both spins which would hold as many carriers.", "The moments are held in their order, which a real crystal may have lost at 300 K. Another order, even of nearly the same energy, can halve or double a heavy mass.", "Coordinates of k are in the reciprocal axes of the conventional cell.", "The remaining notes are on the crystal's structure and ground state.", "r²SCAN can choose the wrong magnetic order, or give one to a crystal that really has none."], "caution": "Some of these results are doubtful; see the notes after them.", "structure": {"cell": {"a": 13.331, "b": 10.73, "c": 6.154, "beta": 98.62}, "sites": [["Na", "2a", 0, 0, 0], ["Na", "2d", 0, 0.5, 0.5], ["Na", "4g", 0, 0.3305, 0], ["Na", "4h", 0, 0.1707, 0.5], ["Rh", "4i", 0.2485, 0, 0.759], ["Ti", "8j", 0.2491, 0.159, 0.2309], ["S", "4i", 0.1484, 0, 0.3982], ["S", "4i", 0.3604, 0, 0.1112], ["S", "8j", 0.1422, 0.1643, 0.875], ["S", "8j", 0.1528, 0.3385, 0.3776]], "relaxed_in": "r²SCAN", "starting_structure": "a calculated one from the Alexandria database"}, "values": {"electron_mass_mₑ": 2.9, "electron_masses_by_direction_mₑ": {"along b": 1.7, "along c": 2.4, "normal to the bc plane": 22}, "electron_density_of_states_mass_mₑ": 3.7, "effective_density_of_conduction_states_at_300_K_per_cm3": 1.8e+20, "conduction_bottom_at": "near k = (0.14, 0.48, −0.01)", "distance_to_the_next_conduction_band_of_its_spin_eV": 0.0, "distance_to_the_conduction_bottom_of_the_other_spin_eV": 0.2, "hole_mass_mₑ": 1.4, "hole_masses_by_direction_mₑ": {"along c": 0.82, "normal to the bc plane": 1.9, "along b": 2.4}, "hole_density_of_states_mass_mₑ": 1.2, "effective_density_of_valence_states_at_300_K_per_cm3": 3.3e+19, "valence_top_at": "near k = (0, 0.8, 0)", "distance_to_the_next_valence_band_of_its_spin_eV": 0.23, "distance_to_the_valence_top_of_the_other_spin_eV": 1.46}, "ground_state": {"method": "r²SCAN", "program": "dft", "energy_above_hull_meV_per_atom": 30, "magnetic_order": "ferromagnetic", "kind_of_order_is_decided_in_this_method": false}, "notes_on_the_results": {"notes": ["HSE06 puts the conduction bottom at zone-boundary point k = (1, 0, −0.5), so the electrons' masses may differ from these.", "HSE06 puts the valence top at zone-boundary point k = (1, 0, 0), so the holes' masses may differ from these.", "The gap of these bands, 0.14 eV, is well under HSE06's, 0.97, but HSE06 can overstate the gaps of such compounds, so either may be the nearer.", "The real crystal may be a metal, without these band edges.", "The remaining notes are on the crystal's structure and ground state.", "The crystal's relaxation began in space group C2/m with 12 atoms in the primitive cell, and didn't keep that symmetry.", "The magnetic order is undecided, since an order that lay near or below parallel spins in rougher runs has no final run on this structure.", "Calculated moments can open a gap as narrow as this crystal's in one that is really a metal, as r²SCAN's do in TaSe₂, though a real gap may also be wider."]}, "run_times": {"this_property": ["r²SCAN single point with band energies, 7 runs (24 atoms, 90 k-points, spin-polarised): from 18 s (bands at 44 k-points) to 4.4 min (bands at 320 k-points) on 16 vCPUs, summing to 12 min.", "BoltzTraP2, band interpolation and Boltzmann transport (24 atoms, 15 bands, 572 irreducible k-points): 31 s on 4 vCPUs (AMD EPYC).", "Together these used 3.1 vCPU-hours."]}}